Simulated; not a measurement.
{"film": "phosphosilicate glass with one P to eight Si", "guest": "Mo", "charge": "0", "method": "Plane-wave PAW DFT in our DFT code, at Γ, in fixed periodic cells with one added atom of the guest. Many starts were proposed by a learned potential, and r²SCAN found every structure here, with a cutoff of 330 eV, coarse grids and a held total spin. Energies are single points at those structures, with a free spin and the program's search for lower electronic states, in r²SCAN, r²SCAN+rVV10 and PBEsol at 570 eV, and in HSE06 and DD-PBE0 at 510 eV. (The cutoffs are smooth, and the program's warnings quote their upper ends, 10% higher.) Another method may prefer another site, spin or path than r²SCAN's. DD-PBE0 is PBE0 with 1/ε∞ of exact exchange, here 0.46. A full shell with a wide gap was tested for a magnetic state only in r²SCAN. There is no spin–orbit coupling, and no thermal or zero-point term. A cell's highest filled and lowest empty Kohn–Sham levels are given where they lie at the guest, shifted for its images, which can put them outside the gap.", "cells": "The film is modelled by 5 periodic cells, with no surface, which were chosen from 12 for a low energy and a wide gap. Each was built from chosen groups, with no dangling bond, by Wooten, Winer and Weaire's bond switching on our own rough springs, at a chosen 2.2 g/cm³, so its chemistry is assumed, and a deposited film has more defects. The learned potential PET-MAD-S 1.6 then relaxed each, with or without a brief anneal, and kept whichever of 50 or more local disturbances lowered it, and r²SCAN+rVV10 relaxed it to zero stress. This record uses 3 of them.", "check_against_measurements": "This film and charge haven't been checked. In the method's main check, which it missed, singly charged ions' barriers in SiO₂ and As₂Se₃ were about a quarter too low. Six looser comparisons were from 56% too low to 31% too high, and four disputed or doubtful measurements were missed by factors of 2 to 9.", "known_errors": "Cells' barriers scatter by a median 21% of their mean. A missed chain leaves a barrier too high, and a missed site too low. Searched twice as hard from another seed, 11 barriers under 2.8 eV moved by a mean of 7% (37% at worst). Higher ones are usually too high: 11 moved by a mean of 12% (39% at worst), mostly downwards. The RPA, at r²SCAN's structures, differed from 113 full shells' barriers by a mean of 4%, and VASP's r²SCAN from 14 barriers by 1%. In cells four times as large, 9 barriers at charge +1 moved by a mean of 1.4%, and 3 other saddles weren't found again. Real films have rarer and deeper traps, and other defects, than a few small cells do.", "film_alone": {"atoms_in_a_cell": {"Si": 32, "P": 4, "O": 74}, "density_g_per_cm3": 2.31, "r²SCAN_permittivity_at_Γ_as_a_median_of_three_cells": {"static": 4.0, "optical": 2.19}, "gap_at_Γ_eV": {"r²SCAN": 6.0, "r²SCAN+rVV10": 5.88, "PBEsol": 5.3, "HSE06": 7.1, "DD-PBE0": 10.04}}, "definitions": "A cell's barrier is the highest top on the lowest chain of hops found that takes the guest from its lowest site to a site at least 10 Å away, and counts from the lowest site. The search, in r²SCAN, pulled the guest from the low sites in many directions, ran elastic bands between some of them, converged the saddles that mattered, and relaxed to both sides of each. The other methods were run only at the first site and r²SCAN's one or two highest tops, so they can miss their own highest. It's that atom's own barrier, with no field and no other defect. The charge is the whole cell's, and the barrier has no correction for its images. The film's strain energy is that of its atoms as they stand, with the guest taken away, over the untouched film. Its lasting change compares the last site with the first, each emptied and relaxed. Two of the film's atoms count as bonded up to 0.33 Å over their covalent radii's sum, unless both are Si, Ge, B or P and they share two or more N, O or C neighbours. A bond is listed as broken or made only if their distance also changes by over 0.5 Å, and a metal's contacts with metals, Si or Ge aren't listed.", "mean_barrier_eV": {"r²SCAN": 3.75, "r²SCAN+rVV10": 3.71, "PBEsol": 3.49, "HSE06": 3.54, "DD-PBE0": 3.69}, "methods_spread_percent_of_r²SCAN's": 7, "methods_agree_on_the_cells'_order": true, "rates": {"about": "log₁₀ of the rate a second of such a move, from each method's mean barrier, with an assumed prefactor of 10¹³ a second, no field, and the film and the charge unchanged. An error of 0.2 eV is 1.5 powers of ten at 400 °C.", "100 °C": {"r²SCAN": -37.6, "r²SCAN+rVV10": -37.1, "PBEsol": -34.1, "HSE06": -34.8, "DD-PBE0": -36.8, "r²SCAN's_slowest_and_fastest_cells": [-44.1, -33.3]}, "400 °C": {"r²SCAN": -15.1, "r²SCAN+rVV10": -14.8, "PBEsol": -13.1, "HSE06": -13.5, "DD-PBE0": -14.6, "r²SCAN's_slowest_and_fastest_cells": [-18.6, -12.7]}}, "by_cell": {"cell 1": {"search": "5 paths that a learned potential proposed, 410 pulls (122 of them drawing together atoms of the film that had lost a bond) and 5 bands met 257 sites and 31 converged saddles, in 20,271 force calls, of which the last 7,435 gained little or nothing.", "barrier_eV": {"r²SCAN": 4.23, "r²SCAN+rVV10": 4.18, "PBEsol": 3.89, "HSE06": 4.0, "DD-PBE0": 4.04}, "r²SCAN": {"lowest_site": {"film's_bonds_changed": {"broken": {"P–O": 3}}, "neighbours_Å": "O 1.89, O 1.93, O 2.01, P 2.11, O 2.22", "guest's_Bader_charge_e": 1.9, "cell's_moment_μB": 0, "highest_filled_level": {"over_the_film's_valence_edge_eV": 1.68, "share_on_the_guest": 0.38}, "lowest_empty_level": {"over_the_film's_valence_edge_eV": 4.08, "share_on_the_guest": 0.6}, "film's_strain_energy_eV": 10.5, "atoms_within_3.6_Å_of_the_guest_xyz": "O -0.20 -1.81 -0.50; O -1.80 0.67 0.19; O 1.58 0.60 1.08; P 0.70 0.74 -1.85; O -0.16 -0.71 2.10; P 1.16 -0.06 2.42; Si -1.30 -2.90 -0.03; P -3.02 1.12 -0.65; O -2.50 1.13 -2.13; O 1.38 1.27 -3.04"}, "highest_top": {"distance_from_the_lowest_site_Å": 6.7, "film's_bonds_changed_since_then": {"broken": {"Si–O": 1, "P–O": 1}, "made": {"P–O": 3}}, "neighbours_Å": "O 1.64, O 1.93, Si 2.44, O 2.79", "guest's_Bader_charge_e": 1.51, "cell's_moment_μB": 0.0, "guest's_Hirshfeld_moment_μB": 0.01, "highest_filled_level": {"over_the_film's_valence_edge_eV": 2.72, "share_on_the_guest": 0.72}, "lowest_empty_level": {"over_the_film's_valence_edge_eV": 4.26, "share_on_the_guest": 0.64}, "film's_strain_energy_eV": 12.89, "atoms_within_3.6_Å_of_the_guest_xyz": "O 0.32 -1.27 0.99; O 0.31 -0.82 -1.71; Si 2.15 0.86 0.77; O -2.30 -1.59 0.13; Si 1.84 -1.02 -2.18; O -0.26 2.80 -1.41; O -0.88 2.34 2.02; O 1.81 2.30 1.51; O -1.56 -1.17 2.66; O 2.74 -0.12 1.93; Si -2.79 -1.15 1.62; O 2.98 -1.60 -1.17"}, "hops": [{"top_eV": 1.54, "neighbours_at_the_top_Å": "O 1.76, O 1.94, O 2.05, O 2.08, P 2.12, O 2.28", "next_site_eV": 0.28, "neighbours_there_Å": "O 1.67, O 1.92, O 1.95, P 2.23", "guest_moves_Å": 1.4, "film's_largest_move_Å": 1.9, "lesser_sites_passed": 2}, {"top_eV": 3.62, "top_is": "the highest point of a pull or a band, as no saddle converged", "neighbours_at_the_top_Å": "O 1.66, O 2.25, P 2.52", "next_site_eV": 2.46, "neighbours_there_Å": "O 1.67, O 2.11, O 2.39, O 2.54, O 2.59, Si 2.71", "guest_moves_Å": 3.0, "film's_largest_move_Å": 1.2, "lesser_sites_passed": 2}, {"top_eV": 4.04, "neighbours_at_the_top_Å": "O 1.68, O 2.23, O 2.34, O 2.47, O 2.69, Si 2.72", "next_site_eV": 2.68, "neighbours_there_Å": "O 1.66, O 1.97, O 2.30, O 2.46, Si 2.47", "guest_moves_Å": 1.1, "film's_largest_move_Å": 1.3, "lesser_sites_passed": 1}, {"top_eV": 4.23, "neighbours_at_the_top_Å": "O 1.64, O 1.93, Si 2.44, O 2.79", "next_site_eV": 2.83, "neighbours_there_Å": "O 1.66, O 1.94, O 2.19, Si 2.44", "guest_moves_Å": 2.7, "film's_largest_move_Å": 4.7}, {"top_eV": 3.93, "neighbours_at_the_top_Å": "O 1.66, O 2.08, O 2.17, O 2.47", "next_site_eV": 1.71, "neighbours_there_Å": "O 1.71, O 1.77, P 2.33, O 2.46, O 2.72", "guest_moves_Å": 1.6, "film's_largest_move_Å": 2.0}, {"top_eV": 3.73, "neighbours_at_the_top_Å": "O 1.71, O 1.72, P 2.39, Si 2.45, O 2.47, O 2.50", "next_site_eV": 3.13, "neighbours_there_Å": "O 1.70, O 1.71, O 2.17, P 2.40, Si 2.53", "guest_moves_Å": 3.1, "film's_largest_move_Å": 4.2, "lesser_sites_passed": 2}], "film's_bonds_changed_at_the_end": {"broken": {"Si–O": 1, "P–O": 2}, "made": {"P–O": 3}}, "lasting_change_in_the_film_eV": 5.58}}, "cell 2": {"search": "6 paths that a learned potential proposed, 751 pulls (259 of them drawing together atoms of the film that had lost a bond) and 28 bands met 322 sites and 75 converged saddles, in 32,523 force calls, of which the last 4,009 gained little or nothing.", "barrier_eV": {"r²SCAN": 3.6, "r²SCAN+rVV10": 3.55, "PBEsol": 3.28, "HSE06": 3.32, "DD-PBE0": 3.49}, "r²SCAN": {"lowest_site": {"film's_bonds_changed": {"broken": {"P–O": 3}}, "neighbours_Å": "O 1.67, O 1.90, O 1.91, P 2.24", "guest's_Bader_charge_e": 2.11, "cell's_moment_μB": 0, "highest_filled_level": {"over_the_film's_valence_edge_eV": 1.7, "share_on_the_guest": 0.29}, "lowest_empty_level": {"over_the_film's_valence_edge_eV": 4.15, "share_on_the_guest": 0.56}, "film's_strain_energy_eV": 14.61, "atoms_within_3.6_Å_of_the_guest_xyz": "O 0.32 1.39 -0.86; O -0.40 -1.62 -0.91; O 1.32 -0.51 1.28; P -1.90 0.65 1.00; O -1.86 -0.90 1.60; Si 0.65 -2.21 -2.01; O 2.16 -1.76 -1.58; Si 1.95 -0.06 2.67"}, "highest_top": {"distance_from_the_lowest_site_Å": 7.0, "film's_bonds_changed_since_then": {"made": {"P–O": 2}}, "neighbours_Å": "O 1.65, O 2.14, O 2.32, Si 2.42, O 2.59", "guest's_Bader_charge_e": 1.38, "cell's_moment_μB": 0.0, "guest's_Hirshfeld_moment_μB": 0.06, "highest_filled_level": {"over_the_film's_valence_edge_eV": 3.0, "share_on_the_guest": 0.66}, "lowest_empty_level": {"over_the_film's_valence_edge_eV": 4.58, "share_on_the_guest": 0.58}, "film's_strain_energy_eV": 9.61, "atoms_within_3.6_Å_of_the_guest_xyz": "O 0.82 -1.43 0.06; O 1.24 1.73 0.20; O -1.84 -0.39 1.36; Si 1.30 1.14 -1.70; O -1.90 1.63 -0.68; Si -0.87 -0.11 2.73; O 0.03 1.93 -2.45; O -0.21 1.34 2.92; O 0.17 -1.30 2.94; O 1.77 -0.16 -2.71; O -0.58 -0.95 -3.08; Si -1.27 2.64 -1.88"}, "hops": [{"top_eV": 2.8, "top_is": "the highest point of a pull or a band, as no saddle converged", "neighbours_at_the_top_Å": "O 1.69, O 1.96, O 2.33, P 2.46", "next_site_eV": 0.17, "neighbours_there_Å": "O 1.67, O 1.89, O 1.89, P 2.24", "guest_moves_Å": 1.4, "film's_largest_move_Å": 2.5, "lesser_sites_passed": 2}, {"top_eV": 1.66, "neighbours_at_the_top_Å": "O 1.72, O 1.86, O 1.89, O 2.12, P 2.20", "next_site_eV": 0.3, "neighbours_there_Å": "O 1.87, O 1.88, O 1.93, O 1.97, P 2.22", "guest_moves_Å": 1.2, "film's_largest_move_Å": 1.6, "lesser_sites_passed": 1}, {"top_eV": 1.6, "neighbours_at_the_top_Å": "O 1.72, O 1.87, O 1.92, O 2.05, P 2.17", "next_site_eV": 0.36, "neighbours_there_Å": "O 1.67, O 1.88, O 1.94, P 2.22", "guest_moves_Å": 0.7, "film's_largest_move_Å": 2.1, "lesser_sites_passed": 1}, {"top_eV": 3.6, "neighbours_at_the_top_Å": "O 1.65, O 2.14, O 2.32, Si 2.42, O 2.59", "next_site_eV": 1.49, "neighbours_there_Å": "O 1.66, O 1.93, O 2.28, Si 2.45", "guest_moves_Å": 7.5, "film's_largest_move_Å": 6.2, "lesser_sites_passed": 10}, {"top_eV": 3.5, "neighbours_at_the_top_Å": "O 1.72, O 1.76, O 2.32, Si 2.51, Si 2.56, O 2.68", "next_site_eV": 1.39, "neighbours_there_Å": "O 1.66, O 1.96, O 2.40, Si 2.43", "guest_moves_Å": 1.3, "film's_largest_move_Å": 1.9, "lesser_sites_passed": 3}, {"top_eV": 3.21, "top_is": "the highest point of a pull or a band, as no saddle converged", "neighbours_at_the_top_Å": "O 1.65, O 2.09, O 2.38, Si 2.51", "next_site_eV": 2.06, "neighbours_there_Å": "O 1.66, O 2.03, O 2.24, O 2.31, Si 2.42", "guest_moves_Å": 2.0, "film's_largest_move_Å": 1.2}], "film's_bonds_changed_at_the_end": {"broken": {"Si–O": 3}, "made": {"Si–O": 2, "P–O": 2}}, "lasting_change_in_the_film_eV": 0.0}}, "cell 3": {"search": "11 paths that a learned potential proposed, 617 pulls (242 of them drawing together atoms of the film that had lost a bond) and 32 bands met 475 sites and 56 converged saddles, in 37,726 force calls, of which the last 5,022 gained little or nothing.", "barrier_eV": {"r²SCAN": 3.43, "r²SCAN+rVV10": 3.39, "PBEsol": 3.3, "HSE06": 3.3, "DD-PBE0": 3.54}, "r²SCAN": {"lowest_site": {"film's_bonds_changed": {"broken": {"P–O": 3}}, "neighbours_Å": "O 1.67, O 1.89, O 1.90, P 2.25", "guest's_Bader_charge_e": 2.11, "cell's_moment_μB": 0, "highest_filled_level": {"over_the_film's_valence_edge_eV": 1.56, "share_on_the_guest": 0.31}, "lowest_empty_level": {"over_the_film's_valence_edge_eV": 3.72, "share_on_the_guest": 0.45}, "film's_strain_energy_eV": 14.65, "atoms_within_3.6_Å_of_the_guest_xyz": "O -0.30 1.21 1.11; O -1.29 -0.64 -1.23; O 0.93 -1.51 0.69; P 1.53 1.02 -1.30; Si -1.06 -1.63 -2.49; O 2.12 2.38 -0.54; Si 2.37 -2.22 0.48; O -2.99 -0.05 1.79; O -0.04 -0.81 -3.46"}, "highest_top": {"distance_from_the_lowest_site_Å": 8.1, "film's_bonds_changed_since_then": {"broken": {"P–O": 1}, "made": {"P–O": 3}}, "neighbours_Å": "O 1.66, O 1.98, O 2.24, O 2.44, Si 2.53", "guest's_Bader_charge_e": 1.52, "cell's_moment_μB": 0, "highest_filled_level": {"over_the_film's_valence_edge_eV": 2.96, "share_on_the_guest": 0.56}, "lowest_empty_level": {"over_the_film's_valence_edge_eV": 4.46, "share_on_the_guest": 0.33}, "film's_strain_energy_eV": 10.08, "atoms_within_3.6_Å_of_the_guest_xyz": "O 0.44 0.30 1.57; O -1.85 -0.66 0.26; O -0.83 1.61 -1.32; O 2.26 0.01 -0.92; Si 0.68 2.32 -0.74; P -1.28 -1.95 1.08; O 0.81 -0.23 -2.97; O 2.15 2.23 0.17; O -0.11 -3.01 1.58; Si -2.31 2.27 -1.11; O -1.80 -1.49 2.53; P 3.27 1.12 -0.03; Si 2.37 -0.37 -2.55; O -0.01 3.57 0.03"}, "hops": [{"top_eV": 2.42, "top_is": "the highest point of a pull or a band, as no saddle converged", "neighbours_at_the_top_Å": "O 1.68, O 1.99, O 2.08, Si 2.39", "next_site_eV": 1.16, "neighbours_there_Å": "O 1.69, O 1.93, O 2.31, P 2.36, Si 2.43", "guest_moves_Å": 1.6, "film's_largest_move_Å": 2.3, "lesser_sites_passed": 5}, {"top_eV": 2.74, "neighbours_at_the_top_Å": "O 1.88, O 2.20, O 2.28, Si 2.33, P 2.40, O 2.65", "next_site_eV": 1.61, "neighbours_there_Å": "O 1.89, O 1.93, O 2.15, Si 2.38, P 2.43", "guest_moves_Å": 1.0, "film's_largest_move_Å": 3.1, "lesser_sites_passed": 1}, {"top_eV": 3.29, "neighbours_at_the_top_Å": "O 1.91, O 2.11, Si 2.33, O 2.38", "next_site_eV": 1.01, "neighbours_there_Å": "O 1.69, O 1.91, P 2.38, Si 2.46, O 2.60", "guest_moves_Å": 1.0, "film's_largest_move_Å": 1.8, "lesser_sites_passed": 3}, {"top_eV": 3.23, "neighbours_at_the_top_Å": "O 1.65, P 2.34", "next_site_eV": 1.38, "neighbours_there_Å": "O 1.67, O 1.96, O 2.36, O 2.42, Si 2.49", "guest_moves_Å": 4.2, "film's_largest_move_Å": 2.6, "lesser_sites_passed": 2}, {"top_eV": 3.27, "top_is": "the highest point of a pull or a band, as no saddle converged", "neighbours_at_the_top_Å": "O 1.67, O 2.06, O 2.26, O 2.44", "next_site_eV": 2.01, "neighbours_there_Å": "O 1.69, O 2.16, O 2.22, O 2.27, Si 2.34, O 2.71", "guest_moves_Å": 5.2, "film's_largest_move_Å": 3.3, "lesser_sites_passed": 4}, {"top_eV": 3.43, "neighbours_at_the_top_Å": "O 1.66, O 1.98, O 2.24, O 2.44, Si 2.53", "next_site_eV": 1.7, "neighbours_there_Å": "O 1.68, O 1.82, P 2.33, O 2.51, O 2.65", "guest_moves_Å": 2.2, "film's_largest_move_Å": 2.5, "lesser_sites_passed": 3}], "film's_bonds_changed_at_the_end": {"broken": {"P–O": 2}, "made": {"Si–O": 1, "P–O": 3}}, "lasting_change_in_the_film_eV": 5.82}}}, "doubts": ["Some of these results are doubtful; see the notes after them."], "notes_on_the_results": {"doubts": ["In cell 1 the guest leaves the film damaged, so a lower way probably exists, which may be a collective one.", "At the lowest site in cell 2, the state in DD-PBE0 has opposite spins on different atoms, but the structure was found without spin.", "At the lowest site in cell 3, the state in DD-PBE0 has opposite spins on different atoms, but the structure was found without spin.", "At the highest top in cell 3, the state in DD-PBE0 has opposite spins on different atoms, but the structure was found without spin.", "In cell 3 the single points put the barrier far from the search's own, so an electronic state probably differs.", "In cell 3 the guest leaves the film damaged, so a lower way probably exists, which may be a collective one."]}, "run_times": ["further relaxations at one charge, in r²SCAN at the searches' cutoff, in our DFT code, 3 runs (111 atoms): 115 to 176 s each on one H200.", "a stretch of the search for hops, in r²SCAN at the searches' cutoff, in our DFT code, 6 runs (111 atoms): 338 to 2,736 s each on one H200.", "searches for saddles and their ends with a learned potential, and not DFT, 6 runs (111 atoms): 447 to 916 s each on one shared H100.", "saddles from proposed paths, in r²SCAN at the searches' cutoff, in our DFT code, 3 runs (111 atoms): 292 to 573 s each on one H200.", "single points in r²SCAN, with the search for lower states, in our DFT code, 11 runs (110 to 111 atoms): 111 to 1,745 s each on 8 vCPUs (AMD EPYC, AMD EPYC 9755, Intel Xeon, Intel Xeon 6975P-C).", "single points in r²SCAN, then r²SCAN+rVV10, then PBEsol, with the search for lower states, in our DFT code, 9 runs (111 atoms): 222 to 706 s each on 8 vCPUs (AMD EPYC, AMD EPYC 9755, Intel Xeon, Intel Xeon 6975P-C).", "single points in HSE06, then DD-PBE0, with the search for lower states, in our DFT code, 6 runs (111 atoms): 36 to 63 s each on one H200.", "relaxations of the film with the guest taken out, in r²SCAN at the searches' cutoff, in our DFT code, 3 runs (110 atoms): 319 to 598 s each on 4 vCPUs (AMD EPYC, AMD EPYC 9755).", "bands that could complete a lower chain, in r²SCAN at the searches' cutoff, in our DFT code, 3 runs (111 atoms): 59 to 109 s each on one H100.", "a stretch of the search for hops, in r²SCAN at the searches' cutoff, in our DFT code, 2 runs (111 atoms): 507 to 527 s each on one H100.", "single points in HSE06, then DD-PBE0, with the search for lower states, in our DFT code, 3 runs (111 atoms): 51 to 78 s each on one H100."]}